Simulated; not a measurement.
{"formula": "MgPd4Ag3", "space_group": "I4/mmm", "property": "plasma frequency and Fermi velocity", "method": {"name": "r²SCAN", "program": "The DFT code and BoltzTraP2 26.3.1", "known_error": "In our tests on 28 metals, its plasma frequencies missed the measured ones by 13% in the median and were mostly too high, most of all in the magnets Fe and FeSn, at 1.7 and 2.6 times the measured."}, "notes": ["BoltzTraP2 interpolated the bands from 1066 irreducible k-points. The sums over the Fermi surface are at 300 K, without spin–orbit coupling. The plasma frequency is Drude's, unscreened. All electrons are taken to have one mean free path λ, which isn't calculated. Correlations that make electrons heavier are left out."], "structure": {"cell": {"a": 4.098, "c": 15.148}, "sites": [["Mg", "2a", 0, 0, 0], ["Pd", "8g", 0, 0.5, 0.1221], ["Ag", "2b", 0, 0, 0.5], ["Ag", "4e", 0, 0, 0.2501]], "relaxed_in": "r²SCAN", "starting_structure": "a calculated one from the Alexandria database"}, "values": {"plasma_frequency_eV": 5.36, "rms_fermi_velocity_1e5_m_per_s": 7.39, "resistivity_times_mean_free_path_1e-16_ohm_m2": 14.4, "lowest_plasma_frequency_eV": 5.33, "highest_plasma_frequency_eV": 5.4, "resistivity_times_mean_free_path_along_best_axis_1e-16_ohm_m2": 13.7, "resistivity_times_mean_free_path_along_worst_axis_1e-16_ohm_m2": 16.1}, "ground_state": {"method": "r²SCAN", "program": "dft", "energy_above_hull_meV_per_atom": 19, "magnetic_order": "none"}, "notes_on_the_results": {"notes": ["The plasma frequency is 5.33 eV in the ab plane and 5.40 along c, with a root mean square of 5.36. On their own k-mesh, these sums have 0.32 states per eV and atom at the Fermi level.", "The resistivity times λ is 13.7 × 10⁻¹⁶ Ω m² in the ab plane and 16.1 along c, with a harmonic mean of 14.4."]}, "run_times": {"this_property": ["r²SCAN single point with band energies, 2 runs (8 atoms, 400 k-points): 18 s (bands at 65 k-points) and 23 s (bands at 161 k-points) on 4 vCPUs (AMD EPYC).", "r²SCAN single point with band energies, 5 runs (8 atoms, 400 k-points): from 13 s (bands at 387 k-points) to 18 s (bands at 1,066 k-points) on 16 vCPUs (AMD EPYC), summing to 77 s.", "BoltzTraP2, band interpolation and Boltzmann transport, 4 runs (8 atoms, 5 bands): from 12 s (65 irreducible k-points) to 18 s (1,066 irreducible k-points) on 4 vCPUs (AMD EPYC), summing to 56 s.", "Together these used 27 vCPU-minutes."]}}